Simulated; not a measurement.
{"formula": "Co8Cu", "space_group": "I4/mmm", "property": "Bader charges", "method": {"name": "r²SCAN, with Bader's analysis of the density", "program": "our DFT code", "known_error": "In our tests on over 100 crystals, our DFT code's and VASP's mean charges of an element differed by 0.01 e in the median, and by about 0.3 e at most, in perchlorates, where our DFT code's match a calculation with all the electrons."}, "notes": ["A Bader charge is not an oxidation state: in a salt it's usually smaller, and in an alloy it also counts how the atoms share the space.", "Our own script averages the atoms' charges, and gives any maximum of the density on a bond between two like atoms of a non-metal or metalloid to those atoms.", "Electrons between the atoms, as in an electride, count as an atom's unless the density has a maximum there.", "The remaining notes are on the crystal's structure and ground state.", "r²SCAN puts the magnetic metals Cr, Fe and Co too low in energy beside many of their compounds, so one that has been made can seem unstable, most of all where that element is among its competing phases.", "r²SCAN can give a metal moments that are too large, or that the real one lacks, and can choose the wrong order."], "structure": {"cell": {"a": 7.435, "c": 3.549}, "sites": [["Co", "8h", 0.3314, 0.3314, 0], ["Co", "8i", 0.3354, 0, 0], ["Cu", "2a", 0, 0, 0]], "relaxed_in": "r²SCAN", "starting_structure": "a calculated one from the Alexandria database"}, "values": {"mean_charges_e": {"Co": 0.02, "Cu": -0.15}, "mean_basin_volumes_Å3": {"Co": 10.9, "Cu": 11.1}}, "ground_state": {"method": "r²SCAN", "program": "our DFT code", "energy_above_hull_meV_per_atom": 53, "magnetic_order": "ferromagnetic"}, "run_times": {"this_property": ["Our DFT code, r²SCAN single point with Bader charges (9 atoms, 1,029 k-points, spin-polarised): 2.0 min on 4 vCPUs (AMD EPYC)."]}}